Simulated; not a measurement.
{"formula": "FeOF", "space_group": "P2_1/c", "property": "band gap", "method": {"name": "HSE06, without phonons or spin–orbit coupling", "program": "our DFT code", "known_error": "In our tests on 44 magnetic insulators of 3d metals, HSE06 missed the measured gap, mostly an edge of absorption, by 0.7 eV on average, and was usually too wide."}, "notes": ["Excitations within a partly filled d shell can absorb light far below this gap.", "Coordinates of k are in the reciprocal axes of the conventional cell.", "The remaining notes are on the crystal's structure and ground state.", "r²SCAN+U can choose the wrong magnetic order, or give one to a crystal that really has none."], "caution": "The crystal's structure or ground state is in some doubt; see the notes after the results.", "structure": {"cell": {"a": 5.578, "b": 4.687, "c": 5.603, "beta": 114.2}, "sites": [["Fe", "4e", 0.2191, 0.0238, 0.2473], ["O", "4e", 0.0999, 0.1964, 0.908], ["F", "4e", 0.4055, 0.693, 0.1038]], "relaxed_in": "r²SCAN+U (U = 2.5 eV on Fe)", "starting_structure": "a calculated one from the Materials Project"}, "values": {"band_gap_eV": 3.66, "gap_type": "indirect", "valence_top_at": "zone-boundary point k = (0, 0.5, 0)", "conduction_bottom_at": "Γ", "least_direct_gap_eV": 3.73, "least_direct_gap_at": "zone-boundary point k = (0, 0.5, 0)", "sizes_of_the_largest_moments_within_atomic_spheres_μB": {"Fe": 3.88, "O": 0.11}}, "measured": ["Measured on FeOF (tetragonal, P42/mnm): ordered moment 4.8 μB (for Fe, neutron diffraction).", "Measured on FeOF (P42/mnm): ordered moment 4.8 μB (for Fe, 4.2 K)."], "ground_state": {"method": "r²SCAN+U", "program": "our DFT code", "energy_above_hull_meV_per_atom": 10, "band_gap_eV": 2.64, "magnetic_order": "antiferromagnetic"}, "repeats": [{"of": "a hybrid functional", "report": ["VASP repeated HSE06 on the ground state's structure, at the same band edges, and found a gap of 3.66 eV. It ran on a coarse k-mesh. Its gap is corrected by the change in our DFT code's from that mesh to a finer one, which is under 0.01 eV and is included in that figure.", "Moments in HSE06: Fe 3.88 (3.84 before) μB, with a net moment of 0.00 μB per formula unit."], "run_times": {"this_calculation": ["Our DFT code, HSE06 single point with band energies (12 atoms, 18 k-points, bands at 2 k-points, spin-polarised): 13 s on 16 vCPUs (AMD EPYC)."]}}], "notes_on_the_results": {"notes": ["The remaining notes are on the crystal's structure and ground state.", "Another structure of this formula, one from the Materials Project in space group P4_2/m, lies 8 meV per atom below the crystal."]}, "run_times": {"this_property": ["Our DFT code, HSE06 single point with band energies (12 atoms, 75 k-points, bands at 8 k-points, spin-polarised): 32 s on 16 vCPUs (AMD EPYC)."]}}